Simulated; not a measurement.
{"formula": "C16H12ClN3S", "space_group": "P-1", "property": "refractive index and optical absorption", "method": {"name": "r²SCAN+rVV10 by independent particles, moved to HSE06's gap, without excitons, local fields, phonons or spin–orbit coupling", "program": "dft", "known_error": "In our tests on three crystals of molecules or rare-gas atoms the refractive index was 6 to 9% too high, partly because their relaxed cells are denser than the measured ones."}, "notes": ["Local fields, which are strong in a molecule or a molecular ion, would lower the index most along its bonds, and can halve the birefringence.", "The onsets rest on HSE06's gap, which is too narrow in such crystals, and leave out excitons, which lower a real edge and so take back much of that error, or reverse it. In our two tests, that gap lay 0.3 and 0.4 eV above the measured edge of absorption.", "Coordinates of k are in the reciprocal axes of the conventional cell.", "The remaining notes are on the crystal's structure and ground state.", "In a crystal of molecules, the gap in r²SCAN+rVV10 was typically 35 to 45% narrower than by G₀W₀ in our tests."], "values": {"refractive_index_at_long_wavelengths": 1.96, "electronic_permittivity": 3.95, "refractive_index_at_589_nm": 2.12, "refractive_index_at_589_nm_by_polarisation": {"at 42° from b": 1.6, "at 15° from a": 2.01, "at 31° from c": 2.74}, "birefringence_at_long_wavelengths": 0.796, "birefringence_at_589_nm": 1.141, "abbe_number": 5.4, "onset_of_direct_absorption_at_1_per_μm_eV": 2.88, "onset_above_band_gap_eV": 0.0, "onset_of_direct_absorption_at_10_per_μm_eV": 2.91, "direct_absorption_at_589_nm_per_μm": 0, "efficiency_of_an_ideal_solar_cell_0.5_μm_thick_by_direct_absorption_percent": 5.9}, "structure": {"cell": {"a": 5.729, "b": 8.558, "c": 14.636, "alpha": 100.68, "beta": 91.04, "gamma": 101.85}, "sites": [["C", "2i", 0.041, 0.0325, 0.2056], ["C", "2i", 0.0708, 0.9548, 0.2841], ["C", "2i", 0.0774, 0.1728, 0.0779], ["C", "2i", 0.0967, 0.2085, 0.6052], ["C", "2i", 0.1285, 0.8108, 0.4389], ["C", "2i", 0.1596, 0.7401, 0.5234], ["C", "2i", 0.1263, 0.138, 0.6815], ["C", "2i", 0.2974, 0.9723, 0.3269], ["C", "2i", 0.2917, 0.4579, 0.8723], ["C", "2i", 0.3243, 0.9005, 0.4026], ["C", "2i", 0.291, 0.5948, 0.213], ["C", "2i", 0.3448, 0.2651, 0.9759], ["C", "2i", 0.3648, 0.5317, 0.7981], ["C", "2i", 0.3644, 0.6667, 0.138], ["C", "2i", 0.4226, 0.3539, 0.9032], ["C", "2i", 0.4303, 0.4992, 0.2451], ["H", "2i", 0.1453, 0.8276, 0.5869], ["H", "2i", 0.0219, 0.6314, 0.5238], ["H", "2i", 0.1338, 0.4812, 0.9073], ["H", "2i", 0.1305, 0.6143, 0.247], ["H", "2i", 0.251, 0.2818, 0.58], ["H", "2i", 0.266, 0.6131, 0.7741], ["H", "2i", 0.301, 0.1559, 0.7161], ["H", "2i", 0.2571, 0.7408, 0.1112], ["H", "2i", 0.3342, 0.709, 0.5281], ["H", "2i", 0.4529, 0.042, 0.3004], ["H", "2i", 0.4746, 0.202, 0.0011], ["H", "2i", 0.5014, 0.9137, 0.4342], ["N", "2i", 0.1354, 0.2567, 0.0081], ["N", "2i", 0.1383, 0.8494, 0.8905], ["N", "2i", 0.1587, 0.9285, 0.8185], ["S", "2i", 0.2749, 0.0892, 0.1376], ["Cl", "2i", 0.3438, 0.4144, 0.3414]], "relaxed_in": "r²SCAN+rVV10", "starting_structure": "a measured one from the Crystallography Open Database"}, "ground_state": {"method": "r²SCAN+rVV10", "program": "dft", "energy_above_hull_meV_per_atom": 285, "magnetic_order": "none"}, "notes_on_the_results": {"notes": ["Every transition is moved up by 0.64 eV, which makes the least direct gap 2.88 eV, as in HSE06. That is also its band gap.", "The transition across r²SCAN+rVV10's least direct gap, at the zone-boundary point k = (0, 0.5, 0), is allowed: its Kane energy 2|p|²/m is 1.50 eV, as a mean over polarisations.", "Some polarisation reaches 1 per μm at 2.88 eV, and each has done so by 3.70 eV. But they don't all reach it at once until 3.87 eV.", "Up to 10 eV, the mean ε₂, smoothed by 0.1 eV, has 6 peaks, of which the lowest in energy and the most prominent are 5.7 at 3.1 eV, 2.8 at 5.1 eV, 3.1 at 6.1 eV and 1.9 at 9.8 eV.", "The mean indices, the absorption, its onsets and the efficiency are from n and k averaged over the three principal polarisations, whose permittivities are the eigenvalues of the complex tensor. The electronic permittivity is the mean of those eigenvalues in the static limit, and so needn't be the mean index squared.", "Sunlight (AM1.5G) offers 2.6 mA/cm² above the band gap of 2.88 eV, of which a film 500 nm thick on a mirror, with no reflection at its front, absorbs 2.5. With only the radiative loss of a perfect absorber with that gap, a film's efficiency would be 5.9%.", "At photon energies where a polarisation has a negative ε₁ and an ε₂ under 0.05, it reflects light and hardly absorbs it, so its k counts as zero in the absorption, the onsets and the efficiency.", "The remaining notes are on the crystal's structure and ground state.", "Its volume ends 7% smaller than in the measured structure from which it began. The calculation leaves out thermal and zero-point expansion."]}, "run_times": {"this_property": ["HSE06 single point with band energies (66 atoms, 18 k-points, bands at 6 k-points): 58 s on 32 vCPUs (Intel Xeon).", "r²SCAN+rVV10 single point with independent-particle optics (66 atoms, 30 k-points, 268 bands, k·p interpolation between the k-points): 1.7 min on 16 vCPUs (Intel Xeon).", "r²SCAN+rVV10 single point with independent-particle optics (66 atoms, 30 k-points, 1 k-point for the optics, 86 empty bands): 51 s on 16 vCPUs (Intel Xeon).", "Together these used 72 vCPU-minutes."]}}